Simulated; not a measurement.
{"material": "amorphous Ge₀.₉Zr₀.₁O₂ on 4H-SiC", "family": "amorphous insulators on GaN and silicon carbide", "design": {"channel": "4H-SiC", "host": "Ge", "guest": "Zr", "share": 0.1, "nitrogen": 0}, "what": "one cell of amorphous Ge₀.₉Zr₀.₁O₂", "formula": "Zr4Ge34O76", "method": "Quenched from the melt with the learned potential PET-MAD, which also gave the vibrations, and relaxed with its cell in r²SCAN (our DFT code). The gap with vibrations is from one snapshot, so its difference from the gap at rest is noisy. A gap is at Γ. It passes over one filled level for every 20 anions, and up to as many empty ones that are spread over fewer than ten atoms. The optical permittivity is from r²SCAN in VASP.", "check_against_measurements": {"summary": "Barriers for holes were compared with 18 photoemission values from three groups, mostly of simple oxides on GaN. A change of insulator within one group's values was 0.63 eV off, against 1.03 eV for predicting no change, but among the metal oxides alone it was hardly better than predicting no change. Barriers for electrons failed the same check (1.6 eV off, no better than no change), and oxynitrides, the interface's own dipole and the other properties are unchecked.", "properties": {"barrier for holes": {"bar": "missed, with an error in a change of 0.63 eV, where 0.5 was allowed and predicting no change gives 1.03", "least_change_taken_as_resolved": "0.65 eV"}}, "failed": {"barrier for electrons": "an error in a change of 1.63 eV, against a bar of 0.50 and 1.60 for predicting no change"}}, "known_limit": "Against 12 measured cases on GaN and SiC, ten of this method's conduction edges were within about 0.8 eV, as often high as low. MgO's was about 3 eV too low, and that of an oxide of Al and Ti 1.5 eV too high. So a change in the barrier for electrons between insulators was no better than predicting none.", "caveats": ["By our own rule, a cell is partly crystallised if its cations' strongest Bragg peak is over half a perfect crystal's. Glassy ones have 0.15 to 0.4 of it, and some lie between.", "The hybrid's gaps of these glasses can miss those of real films by about 2 eV either way. Silica's is 9.9 eV against a measured 8.9 (Afanas'ev and Stesmans, 2000), and MgO's barriers on GaN are 2.3 eV for holes and 0.1 for electrons, against a measured 1.2 and 2.8 (Supardan and colleagues, 2019)."], "quench_ps": 13.8, "partly_crystallised": false, "density_g_cm3": 3.618, "optical_permittivity_zz": 2.714, "gap_ev": {"r2scan": 3.499, "hse06": 4.661, "dielectric_dependent_pbe0": 6.655, "dielectric_dependent_pbe0_with_vibrations": 6.335}, "cations": {"Ge": {"anions_around": 4.235, "median_bond_angstrom": 1.759}, "Zr": {"anions_around": 6.0, "median_bond_angstrom": 2.07}}, "largest_force_left_ev_angstrom": 0.041, "structure_from_learned_potential": {"lattice_angstrom": [[12.238, 0.0, 0.0], [0.0, 12.238, 0.0], [0.0, 0.0, 12.238]], "sites_fractional": [["Zr", 0.222, 0.2145, 0.0535], ["Ge", 0.3014, 0.833, 0.7212], ["Ge", 0.6821, 0.1227, 0.353], ["Ge", 0.381, 0.3834, 0.2017], ["Ge", 0.5244, 0.8737, 0.6254], ["O", 0.8761, 0.4069, 0.7571], ["O", 0.4275, 0.5012, 0.1338], ["O", 0.8932, 0.2011, 0.6166], ["Ge", 0.9845, 0.4947, 0.3336], ["O", 0.661, 0.5615, 0.557], ["O", 0.3659, 0.7118, 0.2711], ["O", 0.0633, 0.3538, 0.1428], ["Ge", 0.8692, 0.0741, 0.1831], ["O", 0.0512, 0.6843, 0.5789], ["O", 0.2611, 0.8933, 0.8436], ["O", 0.3426, 0.5609, 0.9165], ["O", 0.3481, 0.9439, 0.3785], ["O", 0.1896, 0.58, 0.4132], ["O", 0.4742, 0.9729, 0.91], ["Ge", 0.3279, 0.8602, 0.4888], ["O", 0.1536, 0.4648, 0.8083], ["Ge", 0.8782, 0.5761, 0.0229], ["Ge", 0.764, 0.8599, 0.6565], ["Ge", 0.4526, 0.9872, 0.2875], ["O", 0.8172, 0.7944, 0.7675], ["O", 0.3469, 0.3335, 0.8572], ["O", 0.6629, 0.2142, 0.0355], ["O", 0.6905, 0.9819, 0.9531], ["O", 0.4555, 0.8029, 0.5175], ["Ge", 0.3821, 0.2647, 0.4233], ["O", 0.1185, 0.8032, 0.2432], ["Ge", 0.0423, 0.9064, 0.3055], ["Ge", 0.7159, 0.3532, 0.0304], ["O", 0.6569, 0.4374, 0.1245], ["O", 0.9772, 0.8446, 0.4177], ["O", 0.8631, 0.083, 0.0402], ["O", 0.4923, 0.0103, 0.5822], ["Zr", 0.6907, 0.5666, 0.2301], ["O", 0.8464, 0.6968, 0.9541], ["Zr", 0.209, 0.6773, 0.2752], ["O", 0.2574, 0.4346, 0.2613], ["Ge", 0.6559, 0.2515, 0.774], ["O", 0.2883, 0.075, 0.9987], ["Ge", 0.5261, 0.1413, 0.6211], ["Ge", 0.7019, 0.6787, 0.4945], ["O", 0.8356, 0.593, 0.1555], ["O", 0.8388, 0.978, 0.6359], ["O", 0.6529, 0.4723, 0.3557], ["O", 0.4534, 0.3254, 0.3133], ["Ge", 0.1905, 0.6534, 0.5615], ["Ge", 0.9021, 0.3465, 0.6283], ["O", 0.6733, 0.1586, 0.6257], ["O", 0.3266, 0.1034, 0.7747], ["O", 0.7065, 0.6921, 0.3578], ["O", 0.4761, 0.2405, 0.5301], ["O", 0.3544, 0.0585, 0.2129], ["Ge", 0.7991, 0.1028, 0.5765], ["O", 0.7959, 0.4793, 0.9507], ["O", 0.5855, 0.6714, 0.1715], ["O", 0.304, 0.3726, 0.4772], ["O", 0.0693, 0.559, 0.233], ["O", 0.7061, 0.5914, 0.7839], ["O", 0.0363, 0.3844, 0.6104], ["O", 0.6511, 0.8062, 0.575], ["O", 0.3587, 0.2778, 0.1126], ["O", 0.4058, 0.7285, 0.0556], ["O", 0.1359, 0.0021, 0.3549], ["O", 0.9313, 0.1877, 0.2445], ["Ge", 0.2641, 0.4437, 0.8951], ["Ge", 0.9308, 0.3152, 0.1819], ["Ge", 0.749, 0.4566, 0.8048], ["O", 0.7731, 0.0553, 0.4449], ["O", 0.2109, 0.4125, 0.026], ["O", 0.6781, 0.2525, 0.406], ["O", 0.634, 0.9268, 0.7285], ["O", 0.0709, 0.396, 0.3943], ["O", 0.9265, 0.604, 0.4028], ["Ge", 0.9551, 0.7204, 0.4816], ["Ge", 0.1572, 0.4124, 0.6754], ["Ge", 0.1098, 0.4902, 0.1039], ["Zr", 0.6766, 0.3992, 0.4893], ["O", 0.8299, 0.7416, 0.5522], ["O", 0.5468, 0.0696, 0.3559], ["O", 0.6612, 0.36, 0.8838], ["O", 0.6232, 0.7739, 0.899], ["O", 0.7322, 0.0772, 0.2271], ["O", 0.8525, 0.3151, 0.0647], ["O", 0.1595, 0.2242, 0.8979], ["O", 0.2763, 0.9203, 0.6083], ["O", 0.68, 0.3683, 0.6877], ["O", 0.2177, 0.5153, 0.5977], ["Ge", 0.2075, 0.437, 0.3976], ["Ge", 0.353, 0.5964, 0.0539], ["Ge", 0.4726, 0.7518, 0.1824], ["Ge", 0.3375, 0.0093, 0.8858], ["O", 0.0169, 0.5454, 0.0093], ["O", 0.2188, 0.6066, 0.1137], ["O", 0.8824, 0.4135, 0.2766], ["O", 0.5141, 0.8858, 0.21], ["O", 0.1577, 0.1511, 0.1879], ["O", 0.4464, 0.8272, 0.7369], ["O", 0.9412, 0.9566, 0.2188], ["Ge", 0.2332, 0.0861, 0.2891], ["Ge", 0.7446, 0.7092, 0.8572], ["O", 0.8346, 0.4006, 0.5161], ["O", 0.2247, 0.2854, 0.6733], ["Ge", 0.5963, 0.9123, 0.873], ["O", 0.5231, 0.1966, 0.755], ["Ge", 0.7412, 0.1139, 0.9699], ["Ge", 0.2614, 0.2283, 0.7991], ["O", 0.2824, 0.1672, 0.3983], ["O", 0.2329, 0.7572, 0.4571], ["O", 0.2507, 0.706, 0.6847], ["O", 0.7547, 0.1643, 0.8327]]}, "structure_after_r2scan": {"lattice_angstrom": [[12.502, 0.133, -0.118], [0.133, 11.953, -0.386], [-0.118, -0.386, 12.455]], "sites_fractional": [["Zr", 0.2048, 0.2211, 0.0472], ["Ge", 0.308, 0.8303, 0.7193], ["Ge", 0.6725, 0.1179, 0.3501], ["Ge", 0.3661, 0.3957, 0.2242], ["Ge", 0.5247, 0.8691, 0.6261], ["O", 0.8915, 0.3976, 0.7587], ["O", 0.4177, 0.4917, 0.139], ["O", 0.8835, 0.1916, 0.6003], ["Ge", 0.9929, 0.4996, 0.3315], ["O", 0.665, 0.5686, 0.5507], ["O", 0.3627, 0.7136, 0.2842], ["O", 0.0663, 0.3507, 0.1304], ["Ge", 0.8639, 0.072, 0.1798], ["O", 0.0482, 0.7198, 0.5825], ["O", 0.2694, 0.8895, 0.8442], ["O", 0.339, 0.5614, 0.9266], ["O", 0.3537, 0.9637, 0.4011], ["O", 0.1565, 0.5967, 0.4219], ["O", 0.4765, 0.9682, 0.9184], ["Ge", 0.3325, 0.865, 0.492], ["O", 0.1672, 0.473, 0.7945], ["Ge", 0.8781, 0.5885, 0.0232], ["Ge", 0.7607, 0.8604, 0.6596], ["Ge", 0.4412, 0.9864, 0.2954], ["O", 0.8143, 0.7987, 0.7689], ["O", 0.3454, 0.327, 0.8703], ["O", 0.6697, 0.2178, 0.0293], ["O", 0.6891, 0.9755, 0.9523], ["O", 0.4542, 0.7956, 0.5177], ["Ge", 0.3776, 0.2647, 0.4205], ["O", 0.1132, 0.7954, 0.2506], ["Ge", 0.037, 0.9083, 0.3035], ["Ge", 0.726, 0.3549, 0.0215], ["O", 0.669, 0.4432, 0.1171], ["O", 0.9715, 0.8589, 0.4158], ["O", 0.8589, 0.0739, 0.0392], ["O", 0.4922, 0.0056, 0.5838], ["Zr", 0.7056, 0.5662, 0.2325], ["O", 0.8464, 0.7075, 0.9541], ["Zr", 0.2103, 0.6725, 0.2858], ["O", 0.2684, 0.4773, 0.3007], ["Ge", 0.663, 0.2454, 0.766], ["O", 0.2963, 0.0882, 0.9972], ["Ge", 0.5208, 0.1429, 0.619], ["Ge", 0.7074, 0.6831, 0.4905], ["O", 0.8369, 0.6097, 0.153], ["O", 0.831, 0.9766, 0.6329], ["O", 0.6918, 0.4664, 0.3526], ["O", 0.4485, 0.3351, 0.3236], ["Ge", 0.178, 0.6692, 0.5572], ["Ge", 0.9115, 0.3353, 0.6281], ["O", 0.6668, 0.1495, 0.6263], ["O", 0.3404, 0.0953, 0.7781], ["O", 0.7152, 0.6991, 0.3584], ["O", 0.4658, 0.2297, 0.5251], ["O", 0.3378, 0.0257, 0.2088], ["Ge", 0.787, 0.0942, 0.5665], ["O", 0.8039, 0.4836, 0.9487], ["O", 0.5763, 0.6509, 0.1955], ["O", 0.3014, 0.3713, 0.4882], ["O", 0.0713, 0.5586, 0.232], ["O", 0.7252, 0.5854, 0.7753], ["O", 0.0491, 0.3356, 0.618], ["O", 0.6509, 0.8067, 0.573], ["O", 0.3153, 0.2853, 0.1469], ["O", 0.4073, 0.7239, 0.0746], ["O", 0.1303, 0.0105, 0.3437], ["O", 0.9304, 0.1909, 0.2345], ["Ge", 0.2624, 0.4445, 0.8934], ["Ge", 0.9363, 0.3147, 0.1696], ["Ge", 0.765, 0.4494, 0.8034], ["O", 0.7492, 0.0359, 0.44], ["O", 0.1977, 0.4135, 0.0127], ["O", 0.6801, 0.2474, 0.4194], ["O", 0.6295, 0.9249, 0.732], ["O", 0.0745, 0.3971, 0.391], ["O", 0.9291, 0.6104, 0.4039], ["Ge", 0.953, 0.7365, 0.4801], ["Ge", 0.163, 0.3987, 0.6691], ["Ge", 0.1056, 0.4953, 0.0988], ["Zr", 0.699, 0.4051, 0.4883], ["O", 0.831, 0.7483, 0.5524], ["O", 0.5341, 0.0878, 0.3399], ["O", 0.6759, 0.3585, 0.8779], ["O", 0.6237, 0.7652, 0.8894], ["O", 0.7311, 0.083, 0.2259], ["O", 0.8611, 0.3135, 0.052], ["O", 0.1591, 0.2177, 0.8839], ["O", 0.2812, 0.9208, 0.6154], ["O", 0.6984, 0.3607, 0.6863], ["O", 0.1816, 0.5084, 0.5797], ["Ge", 0.201, 0.45, 0.4282], ["Ge", 0.3494, 0.5931, 0.0644], ["Ge", 0.4707, 0.742, 0.2029], ["Ge", 0.3443, 0.0088, 0.8898], ["O", 0.0144, 0.5553, 0.0108], ["O", 0.2177, 0.6044, 0.1202], ["O", 0.8928, 0.4223, 0.2637], ["O", 0.5164, 0.8762, 0.2372], ["O", 0.1449, 0.1335, 0.1628], ["O", 0.4503, 0.8221, 0.7334], ["O", 0.9345, 0.9529, 0.2177], ["Ge", 0.2205, 0.0857, 0.2692], ["Ge", 0.7501, 0.7097, 0.8526], ["O", 0.8527, 0.4071, 0.5246], ["O", 0.2483, 0.2801, 0.6743], ["Ge", 0.5938, 0.9068, 0.8714], ["O", 0.525, 0.2115, 0.7489], ["Ge", 0.7425, 0.1085, 0.9639], ["Ge", 0.2675, 0.2206, 0.7992], ["O", 0.2728, 0.1841, 0.3677], ["O", 0.2346, 0.7654, 0.4569], ["O", 0.2554, 0.6999, 0.6752], ["O", 0.752, 0.1496, 0.8281]]}, "run_times": ["r²SCAN and HSE06 on the channel's crystal in our DFT code (8 atoms): 8 s on 16 vCPUs (Intel Xeon).", "melt, quench and vibrations of the glass with PET-MAD, 6 runs (114 atoms): 2,086 to 2,244 s each on 4 vCPUs (AMD EPYC).", "r²SCAN relaxation of the glass in our DFT code, 6 runs (114 atoms): 181 to 609 s each on 16 vCPUs (AMD EPYC, Intel Xeon).", "levels of the glass in our DFT code, once with HSE06 and twice with dielectric-dependent PBE0, 6 runs (114 atoms): 412 to 1,887 s each on 16 vCPUs (AMD EPYC, Intel Xeon).", "melt and quench of the insulator on the channel with PET-MAD, 10 runs (285 atoms): 617 to 4,055 s each on 16 vCPUs (AMD EPYC, Intel Xeon).", "r²SCAN relaxation of the stack in our DFT code, 10 runs (381 atoms): 232 to 608 s each on 16 vCPUs (Intel Xeon)."]}